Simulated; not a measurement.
{"formula": "CaAg2Al5", "space_group": "Immm", "property": "orbital make-up of the electronic states", "method": {"name": "r²SCAN, with Löwdin's projections of the states", "program": "our DFT code", "known_error": "In our tests on 61 crystals, our DFT code and VASP agreed within 0.05 eV on a centre and 1 point on a share nine times in ten, but another choice of orbitals often changes a share by 10 to 60% of itself, and typically moves a centre by 0.1 eV, or by 0.3 for an early metal's d and 0.7 for a metal's p."}, "notes": ["Our DFT code projects the states on free atoms' orbitals, made orthogonal by Löwdin's method, and our own script averages over energy, so counts and shares are approximate.", "A shell's centre is the mean energy of the middle 80% of its filled states, over all its element's atoms, and its marks are the means around their 10% and 90% points. Its count includes its share of the bonds, so a formally empty shell has one too.", "Energies are from the Fermi level, and states are counted down to −12 eV, or −17 for Al 3p. A shell may have gaps between its marks, so its centre is a mean and needn't be a level. Weight in a distant band can pull a mark far out, and the centre too.", "Densities of states are of both spins, and are converged to about 5%, except beside narrow peaks and in dips. Those at the Fermi level are averaged over about 0.1 eV, so beside a steep edge they take in its tail.", "The rest of the states lies in shells that aren't named, such as most elements' outer s, or in no orbital, as between the atoms. Most metals' empty p shells aren't projected on, so their neighbours' counts and shares take in part of that weight.", "The empty d shell of Ca is projected on for the shares, and not for the counts.", "The d shell of Ca is wide enough to take in part of the neighbours' states, so its weight at the Fermi level can be too high."], "values": {"filled_shells": {"Ag 4d": {"electrons_per_atom": 9.7, "centre_eV": -6.32, "lower_mark_eV": -7.0, "upper_mark_eV": -5.1}, "Al 3p": {"electrons_per_atom": 2.4, "centre_eV": -3.61, "lower_mark_eV": -7.8, "upper_mark_eV": -0.8}}, "states_at_the_fermi_level_per_eV_per_atom": 0.26, "mean_states_per_eV_per_atom_in_ranges_from_the_fermi_level": {"−1.5 to 0 eV": 0.32, "−0.3 to 0 eV": 0.27, "0 to 0.3 eV": 0.28, "0 to 1.5 eV": 0.3}, "shares_at_the_fermi_level_percent": {"Al 3p": 60, "Ca 3d": 10, "Ag 4d": 4, "the rest": 26}, "states_at_the_fermi_level_per_eV_per_atom_of_its_element": {"Ca 3d": 0.21, "Ag 4d": 0.043, "Al 3p": 0.25}}, "structure": {"cell": {"a": 4.075, "b": 7.523, "c": 9.971}, "sites": [["Ca", "2a", 0, 0, 0], ["Ag", "4j", 0.5, 0, 0.2434], ["Al", "2d", 0.5, 0, 0.5], ["Al", "8l", 0, 0.185, 0.3576]], "relaxed_in": "r²SCAN", "starting_structure": "a calculated one from the Open Quantum Materials Database"}, "ground_state": {"method": "r²SCAN", "program": "our DFT code", "energy_above_hull_meV_per_atom": 34, "magnetic_order": "none"}, "notes_on_the_results": {"notes": ["Within 1.5 eV of the Fermi level the density of states, per eV and atom and averaged over about 0.1 eV, is highest (0.56) at +1.45 eV. Within 1.5 eV of the Fermi level it is lowest (0.20) at +0.90 eV."]}, "run_times": {"this_property": ["Our DFT code, r²SCAN single point with density of states, 2 runs (8 atoms, 10×10×10 k-mesh, 18×18×18 k-mesh for the density of states): 30 to 31 s each on 16 vCPUs (AMD EPYC).", "Of these, the runs added for the analysis of the shells (methods run: r²SCAN) used 8.0 vCPU-minutes.", "Of these, the runs added for the analysis of the Fermi level (methods run: r²SCAN) used 8.3 vCPU-minutes.", "A calculation may also rest on runs that weren't added for it."]}}